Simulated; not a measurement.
{"formula": "KLiHfTe3", "space_group": "P2_1/m", "property": "Bader charges", "method": {"name": "r²SCAN+rVV10, with Bader's analysis of the density", "program": "our DFT code", "known_error": "In our tests on over 100 crystals, our DFT code's and VASP's mean charges of an element differed by 0.01 e in the median, and by about 0.3 e at most, in perchlorates, where our DFT code's match a calculation with all the electrons."}, "notes": ["Sites are numbered by element in the order of the structure's list, and are given only where an element's atoms differ by 0.05 e or more.", "A Bader charge is not an oxidation state: in a salt it's usually smaller, and in an alloy it also counts how the atoms share the space.", "Our own script averages the atoms' charges, and gives any maximum of the density on a bond between two like atoms of a non-metal or metalloid to those atoms.", "The values leave out spin–orbit coupling.", "The remaining notes are on the crystal's structure and ground state.", "Without spin–orbit coupling, a narrow gap in r²SCAN+rVV10 of a compound of Sb, Te, Hg or Tl can be too wide as well as too narrow.", "With spin–orbit coupling a gap in r²SCAN+rVV10 is usually too narrow, so it needn't be nearer the real one than the gap without."], "values": {"mean_charges_e": {"K": 0.81, "Li": 0.86, "Hf": 1.88, "Te": -1.18}, "charges_of_unlike_sites_e": {"Te1": -1.16, "Te2": -1.07, "Te3": -1.33}, "mean_basin_volumes_Å3": {"K": 22.6, "Li": 3.7, "Hf": 15.2, "Te": 47.7}}, "structure": {"cell": {"a": 9.139, "b": 4.22, "c": 10.145, "beta": 108.16}, "sites": [["K", "2e", 0.2203, 0.25, 0.2653], ["Li", "2e", 0.0768, 0.25, 0.6003], ["Hf", "2e", 0.6828, 0.25, 0.1595], ["Te", "2e", 0.1144, 0.25, 0.8754], ["Te", "2e", 0.5442, 0.25, 0.8535], ["Te", "2e", 0.7624, 0.25, 0.4496]], "relaxed_in": "r²SCAN+rVV10", "starting_structure": "a calculated one from the Alexandria database"}, "ground_state": {"method": "r²SCAN+rVV10", "program": "our DFT code", "energy_above_hull_meV_per_atom": 1, "magnetic_order": "none"}, "run_times": {"this_property": ["Our DFT code, r²SCAN+rVV10 single point with Bader charges (12 atoms, 120 k-points): 16 s on 16 vCPUs (Intel Xeon)."]}}